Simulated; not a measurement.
{"formula": "Sr2Cu3Si", "space_group": "Pmm2", "property": "electric field gradients and quadrupole couplings", "method": {"name": "r²SCAN", "program": "dft", "known_error": "In our tests on 74 crystals, 83 quadrupole couplings of various elements lay typically 10% from the measured ones, and within 25% four times in five, though small ones can be far off."}, "notes": ["The gradients are for atoms at rest. Vzz is the tensor's principal value of largest size. A coupling is the size of eQVzz/h, for the isotope's tabulated quadrupole moment Q (Stone, IAEA, INDC(NDS)-0833, 2021). A site's number counts its element's sites in the structure's order."], "caution": "Some of these results are doubtful; see the notes after them.", "structure": {"cell": {"a": 4.226, "b": 4.521, "c": 7.076}, "sites": [["Sr", "1a", 0, 0, 0], ["Sr", "1c", 0.5, 0, 0.4952], ["Cu", "1b", 0, 0.5, 0.3146], ["Cu", "1b", 0, 0.5, 0.6629], ["Cu", "1d", 0.5, 0.5, 0.8403], ["Si", "1d", 0.5, 0.5, 0.1723]], "relaxed_in": "r²SCAN", "starting_structure": "a calculated one from the Alexandria database"}, "values": {"sites": {"Sr1": {"Vzz_1e21_V_per_m2": 4.5, "asymmetry": 0.96, "isotope": "87Sr", "quadrupole_coupling_size_MHz": 33.2, "highest_NQR_line_MHz": 5.1}, "Sr2": {"Vzz_1e21_V_per_m2": -6.31, "asymmetry": 0.8, "isotope": "87Sr", "quadrupole_coupling_size_MHz": 46.5, "highest_NQR_line_MHz": 7.34}, "Cu1": {"Vzz_1e21_V_per_m2": -7.54, "asymmetry": 0.56, "Vzz_axis": "along a", "isotope": "63Cu", "quadrupole_coupling_size_MHz": 40.1, "highest_NQR_line_MHz": 21.1}, "Cu2": {"Vzz_1e21_V_per_m2": 4.61, "asymmetry": 0.6, "Vzz_axis": "along b", "isotope": "63Cu", "quadrupole_coupling_size_MHz": 24.5, "highest_NQR_line_MHz": 13.0}, "Cu3": {"Vzz_1e21_V_per_m2": 4.27, "asymmetry": 0.8, "Vzz_axis": "along b", "isotope": "63Cu", "quadrupole_coupling_size_MHz": 22.7, "highest_NQR_line_MHz": 12.5}, "Si": {"Vzz_1e21_V_per_m2": 1.38, "asymmetry": 0.69}}}, "ground_state": {"method": "r²SCAN", "program": "dft", "energy_above_hull_meV_per_atom": 79, "magnetic_order": "none"}, "notes_on_the_results": {"notes": ["By Löwdin's projections, Cu1's d orbitals hold 9.74 electrons, and dxy + dx²−y² − (dxz + dyz)/2 − dz² is +0.06, with z along the axis of Vzz; Cu2's d orbitals hold 9.80 electrons, and dxy + dx²−y² − (dxz + dyz)/2 − dz² is −0.01, with z along the axis of Vzz; Cu3's d orbitals hold 9.76 electrons, and dxy + dx²−y² − (dxz + dyz)/2 − dz² is −0.03, with z along the axis of Vzz. These counts move charge from anions to cations, so they compare only between sites with like neighbours, and to about 0.03 electron. A positive imbalance makes Vzz more positive, but uneven p orbitals, which aren't counted, often outweigh it.", "At Sr1, Sr2 and Si, a coarser mesh of k-points may change the gradient by up to a quarter, or by 0.04 × 10²¹ V/m² where it is small.", "Where the asymmetry is near 1, Vzz's sign and axis say little."]}, "run_times": {"this_property": ["r²SCAN single point with electric field gradients (6 atoms, 2,912 k-points): 34 s on 16 vCPUs (AMD EPYC).", "r²SCAN single point with electric field gradients (6 atoms, 1,320 k-points): 66 s on 4 vCPUs (AMD EPYC).", "r²SCAN single point (6 atoms, 640 k-points): 41 s on 4 vCPUs (AMD EPYC).", "Together these used 16 vCPU-minutes."]}}